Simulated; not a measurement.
{"formula": "SrY2MnN4", "space_group": "Cmcm", "property": "band gap", "method": {"name": "HSE06, without phonons or spin–orbit coupling", "program": "dft", "known_error": "In our tests HSE06 left no gap in two magnets that are measured to have one of about 1 eV or more."}, "notes": ["The calculation keeps the crystal's symmetry, so it could miss a gap that needs orbitals or charges to order, or atoms to pair.", "The remaining notes are on the crystal's structure and ground state.", "r²SCAN can give a metal moments that are too large, or that the real one lacks, and can choose the wrong order."], "caution": "The crystal's structure or ground state is in some doubt; see the notes after the results.", "values": {"band_gap_eV": 0.0}, "structure": {"cell": {"a": 3.446, "b": 11.774, "c": 11.652}, "sites": [["Sr", "4c", 0, 0.098, 0.25], ["Y", "8f", 0, 0.3698, 0.0424], ["Mn", "4c", 0, 0.8252, 0.25], ["N", "4a", 0, 0, 0], ["N", "4c", 0, 0.3997, 0.25], ["N", "8f", 0, 0.2594, 0.6226]], "relaxed_in": "r²SCAN", "starting_structure": "a calculated one from the Alexandria database"}, "ground_state": {"method": "r²SCAN", "program": "dft", "energy_above_hull_meV_per_atom": 65, "band_gap_eV": 0.0, "magnetic_order": "antiferromagnetic"}, "notes_on_the_results": {"notes": ["The remaining notes are on the crystal's structure and ground state.", "Without a U, r²SCAN may turn an insulating nitride with moments into a metal: in our tests HSE06 opened a gap of over 0.3 eV in 12 of 40 such metals."]}, "run_times": {"this_property": ["HSE06 single point with band energies (16 atoms, 96 k-points, bands at 4 k-points, spin-polarised): 1.8 min on 16 vCPUs (AMD EPYC).", "HSE06 single point with band energies (16 atoms, 96 k-points, bands at 4 k-points, spin-polarised): 67 s on 32 vCPUs (AMD EPYC).", "PBEsol+U single point, 2 runs (16 atoms, 12 k-points, spin-polarised): 8 s each on 4 vCPUs (AMD EPYC).", "PBEsol+U search for the lowest filling of the orbitals (16 atoms, 12 k-points, spin-polarised, light settings): 17 s on 4 vCPUs (AMD EPYC).", "Together these used 67 vCPU-minutes."]}}